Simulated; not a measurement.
{"formula": "Ba3ScZn4", "space_group": "P4/mmm", "property": "relaxed structure and formation energy", "method": {"name": "r²SCAN", "program": "dft", "known_error": "On alloys and other crystals with few anions or none in our tests, it missed measured formation enthalpies by 0.05 eV per atom and volumes by 1.5% on average. Its competing phases and elements may have used any of our builds. Put on one zero, their energies agreed within 0.13 meV per atom in nine of ten, but about one magnetic run in fifty ended in another state."}, "notes": ["The hull is built from a list of measured and predicted phases of these elements, in the same method. Most of those were relaxed by a learned potential and then loosely by DFT, which in a few left the potential's cell as it was.", "In our tests the cohesive energies of 22 transition metals missed by 0.4 eV per atom on average, and a compound carries its elements' errors in proportion.", "The states at the Fermi level are averaged over about 0.1 eV.", "A label such as Ba1 counts that element's sites, in the structure's order.", "The formation energy is relative to bcc Ba, hcp Sc (ferromagnetic in r²SCAN, unlike the real metal; the moments lower that metal by about 40 meV per Sc atom) and hcp Zn.", "Our list of phases has no other structure of this formula, so none was compared."], "caution": "Some of these results are doubtful; see the notes after them.", "values": {"formation_energy_eV_per_atom": -0.145, "energy_above_hull_meV_per_atom": 121, "cohesive_energy_eV_per_atom": 2.15, "band_gap_eV": 0.0, "states_at_fermi_level_per_eV_per_atom": 0.64, "unenhanced_sommerfeld_coefficient_mJ_per_K2_per_mol_of_atoms": 1.52, "density_g_per_cm3": 5.16, "volume_Å3_per_atom": 28.88, "magnetic_order": "none", "dimensions_of_bonding": 3, "is_polar": false, "nearest_neighbours_Å": {"Zn–Zn": 2.61, "Sc–Zn": 2.99, "Ba–Zn": 3.43}, "neighbours": {"Ba1": "8 Zn at 3.43 Å and 4 Ba at 3.80 Å", "Ba2": "8 Zn (4 at 3.48 and 4 at 3.57 Å), 1 Sc at 3.66 Å and 4 Ba at 3.80 Å", "Sc": "8 Zn at 2.99 Å and 2 Ba at 3.66 Å", "Zn1": "8 Ba (4 at 3.43 and 4 at 3.48 Å)", "Zn2": "1 Zn at 2.61 Å, 4 Sc at 2.99 Å and 4 Ba at 3.57 Å"}, "shortest_distances_of_other_pairs_Å": {"Sc–Sc": 3.8}, "lowest_mixture_of_other_formulas": [{"formula": "BaScZn4", "space_group": "P6/mmm", "share_of_atoms": 0.45, "formation_energy_eV_per_atom": -0.353, "structure_is_by_analogy": true}, {"formula": "Ba2Zn", "space_group": "I4/mmm", "share_of_atoms": 0.45, "formation_energy_eV_per_atom": -0.149, "structure_is_from": "the Materials Project"}, {"formula": "ScZn", "space_group": "Pm-3m", "share_of_atoms": 0.1, "formation_energy_eV_per_atom": -0.407, "structure_is_from": "the Materials Project"}], "energy_above_that_mixture_meV_per_atom": 121}, "structure": {"cell": {"a": 3.801, "c": 15.987}, "sites": [["Ba", "1a", 0, 0, 0], ["Ba", "2g", 0, 0, 0.2711], ["Sc", "1b", 0, 0, 0.5], ["Zn", "2h", 0.5, 0.5, 0.1332], ["Zn", "2h", 0.5, 0.5, 0.4183]], "relaxed_in": "r²SCAN", "before_relaxation": {"source": "a guess, made by putting other elements into a known structure and scaling its cell", "space_group": "P4/mmm", "cell": {"a": 3.894, "c": 15.539}, "sites": [["Ba", "1a", 0, 0, 0], ["Ba", "2g", 0, 0, 0.2534], ["Sc", "1b", 0, 0, 0.5], ["Zn", "2h", 0.5, 0.5, 0.1264], ["Zn", "2h", 0.5, 0.5, 0.385]]}}, "notes_on_the_results": {"notes": ["DFT reaches this structure both by itself and after a learned potential has taken the relaxation's first steps. No distortion of lower symmetry was looked for, except any that an order of spins or orbitals brings, so the crystal may be unstable against one.", "The crystal's relaxation moved far from the starting structure.", "No lower state came from starting with parallel spins. The first, coarse run had moments, which died in the relaxation."]}, "run_times": {"relaxation_and_ground_state": ["The learned potential PET-MAD, first guess at the structure, which DFT may not use (8 atoms): 15 s on 4 vCPUs (AMD EPYC).", "r²SCAN single point, 6 runs (8 atoms): from 6 s (32 k-points, spin-polarised) to 21 s (243 k-points, spin-polarised, light settings) on 4 vCPUs (AMD EPYC), summing to 92 s.", "r²SCAN relaxation, 2 runs (8 atoms, 196 k-points, spin-polarised, 4 steps): 12 to 16 s each on 16 vCPUs.", "r²SCAN relaxation (8 atoms, 64 k-points, 6 steps): 18 s on 4 vCPUs (AMD EPYC).", "r²SCAN single point with band energies (8 atoms, 200 k-points, bands at 111 k-points): 11 s on 16 vCPUs (AMD EPYC).", "Together these used 19 vCPU-minutes."]}}